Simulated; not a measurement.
{"formula": "La2Au6Ga", "space_group": "P-3m1", "property": "plasma frequency and Fermi velocity", "method": {"name": "r²SCAN", "program": "The DFT code and BoltzTraP2 26.3.1", "known_error": "In our tests on 28 metals, its plasma frequencies missed the measured ones by 13% in the median and were mostly too high, most of all in the magnets Fe and FeSn, at 1.7 and 2.6 times the measured."}, "notes": ["BoltzTraP2 interpolated the bands from 918 irreducible k-points. The sums over the Fermi surface are at 300 K, without spin–orbit coupling. The plasma frequency is Drude's, unscreened. All electrons are taken to have one mean free path λ, which isn't calculated. Correlations that make electrons heavier are left out."], "structure": {"cell": {"a": 6.339, "c": 5.609}, "sites": [["La", "2d", "1/3", "2/3", 0.1715], ["Au", "6i", 0.18, 0.82, 0.6879], ["Ga", "1a", 0, 0, 0]], "relaxed_in": "r²SCAN", "starting_structure": "a calculated one from the Alexandria database"}, "values": {"plasma_frequency_eV": 4.42, "rms_fermi_velocity_1e5_m_per_s": 6.57, "resistivity_times_mean_free_path_1e-16_ohm_m2": 17.6, "lowest_plasma_frequency_eV": 4.32, "highest_plasma_frequency_eV": 4.46, "resistivity_times_mean_free_path_along_best_axis_1e-16_ohm_m2": 17.6, "resistivity_times_mean_free_path_along_worst_axis_1e-16_ohm_m2": 17.7}, "ground_state": {"method": "r²SCAN", "program": "dft", "energy_above_hull_meV_per_atom": 49, "magnetic_order": "none"}, "notes_on_the_results": {"notes": ["The plasma frequency is 4.46 eV in the ab plane and 4.32 along c, with a root mean square of 4.42. On their own k-mesh, these sums have 0.38 states per eV and atom at the Fermi level.", "The resistivity times λ is 17.7 × 10⁻¹⁶ Ω m² in the ab plane and 17.6 along c, with a harmonic mean of 17.6."]}, "run_times": {"this_property": ["r²SCAN single point with band energies (9 atoms, 252 k-points, bands at 62 k-points): 23 s on 4 vCPUs (AMD EPYC).", "r²SCAN single point with band energies, 6 runs (9 atoms, 252 k-points): from 14 s (bands at 395 k-points) to 29 s (bands at 918 k-points) on 16 vCPUs (AMD EPYC), summing to 2.3 min.", "BoltzTraP2, band interpolation and Boltzmann transport, 4 runs (9 atoms, 5 bands): from 6 s (62 irreducible k-points) to 8 s (918 irreducible k-points) on 4 vCPUs (AMD EPYC), summing to 27 s.", "Together these used 40 vCPU-minutes."]}}